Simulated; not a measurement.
{"formula": "CsTlAg2Cl4", "space_group": "I222", "property": "effective masses", "method": {"name": "r²SCAN+rVV10 without spin–orbit coupling or phonons, as the bare bands' conductivity masses, averaged over each edge's carriers at 300 K", "program": "The DFT code and BoltzTraP2 26.3.1", "known_error": "In our tests against HSE06 with spin–orbit coupling, r²SCAN's mean masses were 8% off for the electrons of 12 semiconductors and 13% off for the holes of nine, which were mostly too light."}, "notes": ["A carrier's mass is the harmonic mean over directions.", "The distance to the next band is the least at one k-point, among the states within 0.1 eV of the edge.", "Coordinates of k are in the reciprocal axes of the conventional cell.", "The remaining notes are on the crystal's structure and ground state.", "r²SCAN+rVV10 puts Cu's and Ag's filled d levels too high, so such a compound's gap is typically 1 to 2 eV too narrow, and can close."], "structure": {"cell": {"a": 7.566, "b": 7.807, "c": 8.001}, "sites": [["Cs", "2a", 0, 0, 0], ["Tl", "2c", 0, 0, 0.5], ["Ag", "4j", 0, 0.5, 0.192], ["Cl", "8k", 0.2274, 0.2903, 0.7776]], "relaxed_in": "r²SCAN+rVV10", "starting_structure": "a calculated one from the Alexandria database"}, "values": {"electron_mass_mₑ": 1.2, "electron_masses_by_direction_mₑ": {"along b": 1.1, "along c": 1.2, "along a": 1.4}, "electron_density_of_states_mass_mₑ": 1.3, "effective_density_of_conduction_states_at_300_K_per_cm3": 3.7e+19, "conduction_bottom_at": "Γ", "distance_to_the_next_conduction_band_eV": 1.3, "hole_mass_mₑ": 0.79, "hole_masses_by_direction_mₑ": {"along b": 0.57, "along a": 0.65, "along c": 2.1}, "hole_density_of_states_mass_mₑ": 0.9, "effective_density_of_valence_states_at_300_K_per_cm3": 2.1e+19, "valence_top_at": "zone-boundary point k = (0, 0, 1)", "distance_to_the_next_valence_band_eV": 0.62}, "ground_state": {"method": "r²SCAN+rVV10", "program": "dft", "energy_above_hull_meV_per_atom": 56, "magnetic_order": "none"}, "run_times": {"this_property": ["r²SCAN+rVV10 single point with band energies (8 atoms, 45 k-points, bands at 46 k-points): 31 s on 4 vCPUs (Intel Xeon).", "r²SCAN+rVV10 single point with band energies, 4 runs (8 atoms, 45 k-points): from 13 s (bands at 172 k-points) to 59 s (bands at 320 k-points) on 16 vCPUs (Intel Xeon), summing to 2.0 min.", "BoltzTraP2, band interpolation and Boltzmann transport (8 atoms, 2 bands, 429 irreducible k-points): 4 s on 4 vCPUs (AMD EPYC).", "Together these used 34 vCPU-minutes."]}}